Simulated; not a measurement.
{"formula": "CrF4", "space_group": "P4_2/mnm", "property": "a calculation that gave no result", "of": {"calculation": "magnetocrystalline anisotropy", "settings": {"functional": "r2SCAN", "self-consistent": false}}, "method": {"name": "magnetocrystalline anisotropy, for the crystal as relaxed in r²SCAN+U+rVV10 (U = 1 eV on Cr)", "program": "dft"}, "notes": ["The remaining notes are on the crystal's structure and ground state.", "A real form can lie above another if it is made at high pressure or temperature. DFT can also misrank two forms, as r²SCAN puts rutile above anatase, and hcp Co above bcc.", "In our tests on five chlorides and bromides, the gap in r²SCAN with a U was up to 1.5 eV too narrow. We have tested no fluoride, whose gap may be several eV too narrow.", "r²SCAN+U+rVV10 can choose the wrong magnetic order, or give one to a crystal that really has none."], "caution": "The crystal's structure or ground state is in some doubt; see the notes after the results.", "structure": {"cell": {"a": 7.936, "c": 3.78}, "sites": [["Cr", "4f", 0.1388, 0.1388, 0], ["F", "4g", 0.1029, 0.8971, 0], ["F", "4g", 0.3695, 0.6305, 0], ["F", "8i", 0.1122, 0.3511, 0]], "relaxed_in": "r²SCAN+U+rVV10 (U = 1 eV on Cr)", "starting_structure": "a calculated one from the Materials Project"}, "ground_state": {"method": "r²SCAN+U+rVV10", "program": "dft", "energy_above_hull_meV_per_atom": 10, "magnetic_order": "antiferromagnetic"}, "notes_on_the_results": {"notes": ["The anisotropy is not settled, since the spins' response to spin–orbit coupling comes out unstable. An unstable response may be the method's fault, or the calculated collinear order may be no minimum.", "The remaining notes are on the crystal's structure and ground state.", "The crystal lies 10 meV per atom above another structure of this formula, a measured one (COD 1535142) in space group C2/c."]}, "run_times": {"this_calculation": ["r²SCAN single point with force-theorem magnetic anisotropy, stopped by an error, 3 runs (40 atoms, 3×3×3 k-mesh, spin-polarised): 60 to 96 s each on 16 vCPUs (AMD EPYC), summing to 4.0 min."]}}